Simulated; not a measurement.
{"formula": "V13Cr3", "space_group": "Amm2", "property": "altermagnetism and spin splitting", "method": {"name": "r²SCAN", "program": "dft", "known_error": "Its classing of a given order agreed with a second analysis for all 137 antiferromagnets in our tests, so it is as sure as the calculated order and structure."}, "notes": ["The remaining notes are on the crystal's structure and ground state.", "r²SCAN puts the magnetic metals Cr, Fe and Co too low in energy beside many of their compounds, so one that has been made can seem unstable, most of all where that element is among its competing phases.", "r²SCAN can give a metal moments that are too large, or that the real one lacks, and can choose the wrong order."], "structure": {"cell": {"a": 5.923, "b": 8.436, "c": 8.389}, "sites": [["V", "2a", 0, 0, 0.0003], ["V", "2a", 0, 0, 0.4947], ["V", "2b", 0.5, 0, 0], ["V", "4c", 0.2518, 0, 0.7442], ["V", "4d", 0, 0.2489, 0.2464], ["V", "4e", 0.5, 0.2485, 0.2464], ["V", "8f", 0.251, 0.2497, 0.4971], ["Cr", "2b", 0.5, 0, 0.4932], ["Cr", "4c", 0.2512, 0, 0.249]], "relaxed_in": "r²SCAN", "starting_structure": "a calculated one from the Alexandria database"}, "values": {"is_altermagnet": false, "largest_spin_moment_within_a_sphere_μB": 1.71}, "ground_state": {"method": "r²SCAN", "program": "dft", "energy_above_hull_meV_per_atom": 14, "magnetic_order": "antiferromagnetic"}, "notes_on_the_results": {"notes": ["In the calculated order, spins are opposed in all of the Cr1–Cr2 pairs at 2.52 Å and in all of the Cr2–V2 pairs at 2.54 Å. An element's sites are numbered as they come in the structure. The real crystal's pattern can be another.", "It isn't an altermagnet, since a translation takes one spin's atoms to the other's, which makes the two spins' bands the same at every k-point. None of the orders that were searched is one."]}}